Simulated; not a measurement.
{"step": "CH3NH* → CH2NH* + H*", "face": "NiSi(111)", "about": "Part of a network of reactions for the thermal atomic layer deposition of NiSi on itself. The slab was cut from the crystal at rev-vdW-DF2's lattice (a = 5.156, b = 3.364, c = 5.600 Å), and is 8.2 Å thick, with its lowest 57% of atoms held and Ni and Si outermost. In rev-vdW-DF2 it had the lowest surface energy, by only 1 to 3%, of 39 endings of 9 low-index faces that aren't polar, each in its smallest cell, at chemical potentials midway between those of the film's equilibria with its two neighbouring solids. In rev-vdW-DF2's tests of this slab with Cl, CO and an adatom, a finer k-mesh than the energies' moved an energy of adsorption by up to 0.01 eV (0.8%), a wider cell (where the site was the same) by 0.009 eV (0.7%), and more held layers by 0.03 eV (2.3%), where the percentages are of those energies' mean size.", "method": "Plane-wave PAW DFT in our DFT code. rev-vdW-DF2 made the structures and vibrations, from starts that learned potentials proposed, and r²SCAN+rVV10, optB88-vdW and RPBE are single points on those structures. optB88-vdW is close kin to rev-vdW-DF2, so their agreement shows little, and RPBE has no dispersion, so it binds large fragments too weakly. A star marks what is adsorbed. Each fragment is alone in its cell on a clean face, where a film that grows is crowded and rough. Energies are electronic, with no zero-point energy unless they say so. The slab is Ni42Si48, with its lowest 51 atoms held, in a cell of 1.16 nm² by 25 Å, with a dipole correction. Its k-mesh is 2×2 shifted for structures and 3×3 shifted for energies, which are extrapolated from a Gaussian smearing of 0.2 eV. Each energy had a search for lower electronic states. rev-vdW-DF2's also tested for a magnet, and the other methods have spin only where it found one. Wavenumbers are with the slab held still, so by the reduced mass the stretch of a bond to one of its atoms is too low, by up to about half where that atom is much the lighter. Reactants and products are each at their lowest found, and apart, from runs that aren't among those timed here. Atoms count as bonded within 1.22 times the sum of their covalent radii plus 0.1 Å, and hollows of different stacking aren't told apart.", "search": "The learned potential PET-MAD began 18 scans and 40 guesses with the bonds half made, and refined the lowest, which it also tried at 24 other places. Another learned potential climbed from 32 copies of the lowest tops. DFT tried 3 of the lowest paths, and a lower one may exist. Moves between sites and conformers are taken to be faster than the step. One calculator jumped between all these structures, which is the likely cause of any warning on its trajectory's energy.", "known_errors": ["Against 15 barriers of small molecules on Ru, Rh, Ir and NiAl, derived from measurements (three are those of functionals that match molecular beams, one of them RPBE), the mean absolute error was 0.41 eV (46% of the mean size) in rev-vdW-DF2, 0.50 (55%) in r²SCAN+rVV10, 0.35 (39%) in optB88-vdW and 0.16 (18%) in RPBE. On average rev-vdW-DF2 put the 7 from the gas 0.56 eV (77%) too low, the 5 splittings on the surface 0.29 eV (31%) too low and the 3 recombinations 0.28 eV (22%) too high. In rev-vdW-DF2, 29 differences between them of over 0.2 eV (0.87 on average) were 58% off, and 86% had the right sign. So rev-vdW-DF2 missed our pass mark (0.2 eV and 25%, with differences under 50% off and 85% right in sign). RPBE met it. Trends between faces are barely tested. No measured case had a halogen, a precursor or a large ligand, or was on Mo or a silicide.", "A random 162 steps were searched again on PET-MAD alone, about three times as hard and from another seed. In rev-vdW-DF2 its top was over 0.1 eV lower (about 14% of a typical barrier) in 24, and that much higher in 11. Only 10 of the lower ones were converged saddles that lead to the products, and those were at most 0.5 eV lower.", "As a test of the program alone, VASP made r²SCAN+rVV10 single points on the same structures for 1099 steps of smaller fragments without spin. Its barriers differed from our DFT code's by a mean 0.004 eV (0.6% of their mean size), and by at most 0.03."], "outcome": "The top is a saddle that was converged on DFT's forces, with a negative curvature along its mode. DFT relaxations from its two sides gave the structures before and after it. Those could stop at 0.05 eV/Å, so either may be a shelf and no true minimum.", "top_above_the_reactants_eV": {"rev-vdW-DF2": 0.95, "r²SCAN+rVV10": 0.98, "optB88-vdW": 0.97, "RPBE": 1.12, "range": "0.17 eV, 17% of their mean size (0.03 eV without RPBE)"}, "reaction_energy_eV": {"rev-vdW-DF2": -0.45, "r²SCAN+rVV10": -0.6, "optB88-vdW": -0.4, "RPBE": -0.2, "range": "0.40 eV, 97% of their mean size (0.20 eV without RPBE)", "signs": "agree"}, "rates": {"about": "By transition-state theory, at kT/h over the highest in free energy of the top and the two sides, with no tunnelling, diffusion or count of equivalent paths. Where two fragments meet, a constant is per site, and is to be multiplied by both coverages. The adsorbate's atoms vibrate harmonically on a rigid slab, with imaginary modes and those under 50 cm⁻¹ raised to that, which understates the entropy of what is loosely bound.", "°C": [200, 300, 400], "forward": {"rev-vdW-DF2_zero_point_change_to_the_top_eV": -0.12, "rev-vdW-DF2_prefactor_over_the_top_at_300_°C_per_s": "4.1e+11", "log10_rate_constant_per_s": {"rev-vdW-DF2": [2.8, 4.3, 5.4], "r²SCAN+rVV10": [2.5, 4.1, 5.2], "optB88-vdW": [2.5, 4.1, 5.2], "RPBE": [0.9, 2.8, 4.1], "range": [1.9, 1.5, 1.3], "range_without_RPBE": [0.3, 0.2, 0.2]}}, "backward": {"rev-vdW-DF2_zero_point_change_to_the_top_eV": -0.05, "rev-vdW-DF2_prefactor_over_the_top_at_300_°C_per_s": "3.1e+13", "log10_rate_constant_per_s": {"rev-vdW-DF2": [-1.0, 1.6, 3.4], "r²SCAN+rVV10": [-2.9, 0.0, 2.1], "optB88-vdW": [-0.8, 1.8, 3.6], "RPBE": [-0.2, 2.3, 4.0], "range": [2.7, 2.3, 1.9], "range_without_RPBE": [2.1, 1.8, 1.5]}}}, "in_rev-vdW-DF2": {"apart": {"CH3NH*": "N to 1 Si", "CH2NH*": "C to 1 Si; N to 2 Si", "H*": "H to 1 Si"}, "along_the_path": {"before": {"eV_against_the_top_on_the_structures_mesh": -0.95, "parting_C1–H2_Å": 1.1, "bonded": "N to 1 Si"}, "top": {"eV_against_the_top_on_the_structures_mesh": 0.0, "parting_C1–H2_Å": 1.85, "bonded": "H to 1 Si; N to 1 Si"}, "after": {"eV_against_the_top_on_the_structures_mesh": -0.08, "parting_C1–H2_Å": 2.91, "bonded": "H to 1 Si; N to 1 Si"}}, "at_the_top": {"bonds_to_the_slab_Å": {"H2–Si(s)": [1.59], "N5–Si(s)": [1.84]}, "own_bonds_Å": {"C1–H3": 1.09, "C1–H4": 1.09, "C1–N5": 1.32, "N5–H6": 1.03}, "bader_charge_e": -0.81, "bader_charges_e": {"C1": 0.56, "H2": -0.51, "H3": 0.09, "H4": 0.08, "N5": -1.42, "H6": 0.39}, "work_function_eV": {"clean": 4.92, "with_it": 4.18}, "largest_move_of_a_slab_atom_Å": 0.24, "wavenumbers_cm-1": "390i 103 194 269 337 462 566 724 873 1000 1077 1316 1366 1472 1590 3025 3137 3335", "structure_Å": "C1 0.00 0.00 2.33; H2 -0.20 1.54 1.31; H3 1.07 0.20 2.27; H4 -0.57 0.40 3.17; N5 -0.50 -0.99 1.61; H6 -1.49 -1.20 1.77; Si(s) 0.30 1.72 -0.18; Si(s) 0.16 -1.52 -0.02"}}, "run_times": ["a search for a fragment's poses with the learned potential PET-MAD (96 atoms): 251 s on 16 vCPUs (AMD EPYC).", "a search for a step's saddles with the learned potential PET-MAD (96 atoms): 1,217 s on 16 vCPUs (Intel Xeon).", "rev-vdW-DF2 search for a saddle and its ends in our DFT code, with the learned potential PET-MAD choosing the steps (96 atoms): 1,073 s on 16 vCPUs (AMD EPYC).", "rev-vdW-DF2 relaxation of a slab in our DFT code (90 atoms): 40 s on 16 vCPUs (AMD EPYC).", "rev-vdW-DF2 single point on a slab in our DFT code, with a search for lower electronic states, 3 runs (90 to 96 atoms): 27 to 347 s each on 16 vCPUs (AMD EPYC).", "r²SCAN+rVV10 single point on a slab in our DFT code, with a search for lower electronic states, 2 runs (90 to 96 atoms): 126 to 175 s each on 16 vCPUs (AMD EPYC).", "optB88-vdW single point on a slab in our DFT code, with a search for lower electronic states, 2 runs (90 to 96 atoms): 44 to 176 s each on 16 vCPUs (AMD EPYC, Intel Xeon).", "RPBE single point on a slab in our DFT code, with a search for lower electronic states, 2 runs (90 to 96 atoms): 29 to 50 s each on 16 vCPUs (AMD EPYC).", "searches for saddles and their ends with a learned potential, and not DFT (96 atoms): 28 s on one shared H100.", "rev-vdW-DF2 force constants of an adsorbate by finite differences in our DFT code (96 atoms): 685 s on 16 vCPUs (AMD EPYC)."]}